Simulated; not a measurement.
{"material": "amorphous Zr₂Al₂O₇", "defect": "interstitial Co", "method": "These results are calculated by density functional theory, in the hybrid HSE06 unless a key names another functional. The film is modelled by 6 periodic cells, with no surface, which were chosen from 8 for a low energy and a wide gap. First the learned potential PET-MAD-S 1.6 quenched them from the melt at about 60 K/ps, with springs to keep hot anions from pairing. r²SCAN then aged each by keeping whichever of over 100 local disturbances lowered it, and r²SCAN+rVV10 relaxed it to zero stress. Plain r²SCAN then relaxed its atoms once more. Each site is a random hollow of a cell. The film only relaxes about the defect, and isn't melted or annealed with it, so an impurity that was there during growth may be bonded otherwise. The search can move the defect by a bond or more, and to another place at each charge. Our plane-wave PAW DFT code relaxed each charge at fixed volume and spin, first in r²SCAN (500 eV) from distorted starts and from the neighbouring charges' structures, and then in HSE06 (450 eV) from the best of those, at Γ. Spin–orbit coupling and zero-point motion are left out. Charged cells have Kumagai and Oba's correction, and vertical levels that of Gake et al., both in our own code, with the film's dielectric constants from perturbation theory in r²SCAN, at Γ in one to three of its cells.", "known_error": "In our tests, mostly on vacancies, H and main-group guests in oxides and nitrides, a site's thermodynamic level in HSE06 moved by 0.05 eV in VASP at the same structures (root mean square), by 0.2 in a cell four times as large, and by 0.2 with 60% more starts, which moved a mean of six sites by 0.1. Most hardly moved, and a few by 1 eV or more. Those starts moved HSE06's vertical levels by 0.4 eV, and formation energies in both HSE06 and r²SCAN by 0.2, apart from two sites in Si₃N₄. Where we compared them, HSE06's gaps of such cells lay from about 1.5 eV under measured ones (SiO₂ and AlN) to about 1 over (Nb₂O₅), so whether a level near an edge is in a real film's gap isn't settled.", "check_against_measurements": "In HSE06, eleven vertical levels in amorphous oxides were 0.9 eV from measured absorption, photoemission and detrapping energies (root mean square), which misses our bar of 0.6, though an absorption also has the attraction that these leave out. The error in a change was 1.2 eV, against 2.1 for predicting none. HSE06's thermodynamic levels in two silicate glasses failed against redox potentials in melts: under 80% of pairs were in order, and changes were worse than predicting none. A melt compensates each charge and these cells don't, and the errors follow the defect's charge, by about 1 eV for each unit.", "definitions": "A level is the Fermi level at which two relaxed charges are equal in energy, whatever barrier lies between them. A vertical level keeps the atoms of its first charge, and has no attraction between electron and hole. Each method's edges are its own highest filled and lowest empty levels of the same cell with nothing added. They can be tail states, and they and the film's own traps can lie on the miscoordinated atoms that a fast quench leaves. U is the level at which a charge gains an electron less that at which it loses one. It is given only at sites where every carrier is on or beside the defect, and the spin on the Co changes in both steps with no bond between anions made or broken, so its mean needn't be the difference of the mean levels. A carrier counts as spread if under about half of it lies in a sphere of 15 atoms' volume. So small a cell can't hold a shallow, hydrogen-like state. A state with no unpaired electron is spin-restricted. Each method has its own state of each charge, which is the lowest that it found, except that one with a spread carrier has to be 0.7 eV lower to count, and one with a carrier trapped elsewhere 0.5 eV. Charges that weren't tried can be lower, as the film itself can trap further carriers. A bond is any contact within 0.45 Å of the covalent radii's sum that no third atom bridges at over 80°. Formation energies have the Fermi level at the method's own valence edge, and exchange atoms with fcc Co. They leave out what the glass itself gained, where undoing the defect shows a gain. If the Co held all the change, its formal valence would be the charge. An atom's spin or share is that in its Voronoi cell.", "charges_tried": ["+4", "+3", "+2", "+1", "0"], "site": "5 of 6", "place_angstrom": [4.45, 8.65, 0.11], "the_host_cells_atoms_by_number_of_bonds_in_r2scan": {"Al": {"4": 6, "5": 8, "6": 6}, "O": {"2": 1, "3": 45, "4": 22, "5": 2}, "Zr": {"5": 1, "6": 5, "7": 12, "8": 2}}, "structure_before_relaxing_made_from_the_r2scan_host": {"lattice_angstrom": [[10.869, -0.009, 0.049], [-0.009, 10.993, -0.006], [0.049, -0.006, 10.431]], "positions_angstrom": {"Al1": [4.54, 2.2, 2.85], "Al2": [7.23, 6.58, 1.4], "Al3": [8.77, 4.85, 7.53], "Al4": [7.01, 7.08, 8.87], "Al5": [2.07, 6.8, 0.19], "Al6": [7.71, 7.57, 6.02], "Al7": [2.4, 2.73, 5.15], "Al8": [10.61, 6.17, 1.85], "Al9": [3.78, 3.19, 8.09], "Al10": [0.81, 1.35, 6.95], "Al11": [2.2, 9.69, 9.17], "Al12": [6.32, 4.21, 2.94], "Al13": [1.89, 7.08, 7.37], "Al14": [0.9, 4.27, 7.18], "Al15": [6.48, 4.08, 9.86], "Al16": [10.73, 0.27, 9.33], "Al17": [2.63, 1.6, 0.32], "Al18": [9.0, 5.16, 4.29], "Al19": [6.86, 0.26, 3.56], "Al20": [4.09, 6.06, 8.89], "O21": [10.3, 10.08, 3.22], "O22": [1.22, 5.75, 6.29], "O23": [7.69, 0.36, 1.95], "O24": [5.91, 7.18, 5.48], "O25": [10.47, 1.78, 8.33], "O26": [1.42, 1.98, 3.73], "O27": [4.53, 3.98, 2.56], "O28": [4.63, 10.39, 7.67], "O29": [9.18, 8.86, 5.87], "O30": [0.25, 7.78, 7.9], "O31": [10.21, 2.39, 2.43], "O32": [8.55, 1.32, 4.14], "O33": [1.42, 8.1, 5.55], "O34": [4.32, 8.1, 2.23], "O35": [5.29, 10.44, 3.0], "O36": [7.63, 3.9, 8.44], "O37": [5.32, 7.36, 8.68], "O38": [1.88, 6.07, 2.02], "O39": [0.51, 9.73, 10.02], "O40": [10.82, 4.63, 1.04], "O41": [3.54, 6.63, 4.18], "O42": [6.42, 0.64, 5.35], "O43": [9.19, 2.91, 10.43], "O44": [3.74, 6.48, 6.97], "O45": [0.26, 7.19, 0.34], "O46": [8.87, 6.48, 2.0], "O47": [2.47, 8.55, 0.35], "O48": [7.41, 9.53, 4.18], "O49": [6.85, 8.86, 7.02], "O50": [2.08, 10.28, 2.38], "O51": [0.95, 1.31, 10.34], "O52": [6.52, 2.17, 9.91], "O53": [3.2, 10.86, 10.04], "O54": [3.78, 2.18, 9.52], "O55": [10.35, 4.6, 8.26], "O56": [3.42, 3.81, 6.41], "O57": [3.84, 1.22, 1.6], "O58": [3.95, 1.98, 4.45], "O59": [6.32, 2.14, 3.16], "O60": [8.75, 4.31, 5.85], "O61": [2.49, 1.23, 6.31], "O62": [0.74, 2.95, 6.05], "O63": [5.01, 1.94, 7.36], "O64": [8.09, 3.92, 3.42], "O65": [10.67, 5.2, 3.64], "O66": [2.02, 3.2, 0.94], "O67": [2.32, 4.39, 4.16], "O68": [6.96, 5.92, 10.2], "O69": [0.12, 7.64, 2.97], "O70": [9.61, 9.98, 8.11], "O71": [7.2, 0.06, 8.56], "O72": [9.12, 0.4, 10.19], "O73": [4.91, 4.48, 8.81], "O74": [3.83, 6.16, 0.27], "O75": [8.26, 1.65, 6.8], "O76": [1.89, 3.52, 8.45], "O77": [9.44, 9.06, 1.13], "O78": [2.25, 6.23, 8.94], "O79": [1.17, 10.76, 7.96], "O80": [8.04, 6.51, 7.5], "O81": [5.61, 10.26, 0.19], "O82": [6.89, 3.91, 1.23], "O83": [6.0, 4.2, 4.88], "O84": [10.73, 0.31, 5.83], "O85": [6.07, 6.02, 2.65], "O86": [2.76, 8.61, 7.89], "O87": [4.41, 9.47, 5.24], "O88": [7.09, 8.33, 1.95], "O89": [8.47, 6.82, 4.56], "O90": [7.97, 8.31, 9.63], "Zr91": [5.14, 0.71, 9.17], "Zr92": [10.55, 0.92, 3.88], "Zr93": [4.37, 0.57, 5.95], "Zr94": [3.9, 10.02, 1.46], "Zr95": [7.96, 10.5, 6.7], "Zr96": [8.28, 1.89, 8.83], "Zr97": [4.37, 5.26, 5.45], "Zr98": [0.68, 9.19, 1.63], "Zr99": [0.15, 9.37, 6.51], "Zr100": [9.99, 8.29, 9.5], "Zr101": [1.05, 3.66, 2.59], "Zr102": [7.61, 10.09, 0.36], "Zr103": [0.35, 3.29, 9.92], "Zr104": [8.88, 8.44, 3.13], "Zr105": [4.71, 8.46, 6.99], "Zr106": [7.42, 2.65, 5.23], "Zr107": [8.27, 2.4, 1.75], "Zr108": [3.98, 5.94, 2.19], "Zr109": [5.53, 8.5, 3.76], "Zr110": [1.43, 6.46, 4.34], "Co111": [4.45, 8.65, 0.11]}}, "gap_in_hse06_ev": 4.98, "gap_in_r2scan_ev": 3.8, "levels": [{"charges": "+4/+3", "above_valence_edge_in_hse06_ev": 0.3, "below_conduction_edge_in_hse06_ev": 4.68, "above_valence_edge_in_r2scan_ev": 0.02}, {"charges": "+3/+2", "above_valence_edge_in_hse06_ev": 1.35, "below_conduction_edge_in_hse06_ev": 3.63, "above_valence_edge_in_r2scan_ev": 1.1}, {"charges": "+2/+1", "above_valence_edge_in_hse06_ev": 3.08, "below_conduction_edge_in_hse06_ev": 1.9, "above_valence_edge_in_r2scan_ev": 2.09}, {"charges": "+1/0", "above_valence_edge_in_hse06_ev": 4.3, "below_conduction_edge_in_hse06_ev": 0.68, "above_valence_edge_in_r2scan_ev": 3.46, "notes_on_hse06": ["Here a carrier lies mainly on the film's atoms beyond the defect's first neighbours at charge 0, in a trap that the film has anyway or that the defect made."]}], "vertical_levels": [{"from_charge": "+4", "to_charge": "+3", "above_valence_edge_in_hse06_ev": 1.25, "below_conduction_edge_in_hse06_ev": 3.72}, {"from_charge": "+3", "to_charge": "+4", "above_valence_edge_in_hse06_ev": -0.66, "below_conduction_edge_in_hse06_ev": 5.64, "notes_on_hse06": ["Here it lies within the valence band."]}, {"from_charge": "+3", "to_charge": "+2", "above_valence_edge_in_hse06_ev": 3.53, "below_conduction_edge_in_hse06_ev": 1.45}, {"from_charge": "+2", "to_charge": "+1", "above_valence_edge_in_hse06_ev": 4.14, "below_conduction_edge_in_hse06_ev": 0.83}, {"from_charge": "+1", "to_charge": "+2", "above_valence_edge_in_hse06_ev": 1.97, "below_conduction_edge_in_hse06_ev": 3.01}], "u_by_charge_in_hse06_ev": {"+3": 1.05, "+2": 1.73}, "states_in_hse06": [{"charge": "+4", "unpaired_electrons": 1, "carriers": "on or beside the defect", "lowest_of_the_charges_tried_at_fermi_levels": "below 0.30 eV", "formation_energy_in_r2scan_ev": -3.63, "correction_included_in_hse06_ev": 2.09, "bonds_of_the_added_Co": "O at 1.75, O at 1.84, O at 1.89, O at 1.93, O at 1.95, O at 1.97 Å", "atoms_with_most_spin": [{"atom": "Co111", "spin": 0.82}, {"atom": "O88", "spin": 0.22, "from_the_added_atom_angstrom": 1.7, "bonds": "Co at 1.75, Al at 1.91, Zr at 2.30 Å"}], "other_minima": [{"uncorrected_energy_over_this_in_hse06_ev": 0.36, "unpaired_electrons": 3}, {"uncorrected_energy_over_this_in_hse06_ev": 0.38, "unpaired_electrons": 5}], "unpaired_electrons_tried_in_either_method": [1, 3, 5], "starts": {"HSE06": 3, "r²SCAN": 25}, "largest_force_ev_per_angstrom": 0.04, "relaxed_positions_of_atoms_that_moved_over_0.15_angstrom": {"Al1": [4.59, 1.93, 2.94], "Al2": [6.99, 6.1, 1.2], "Al4": [7.12, 7.19, 8.76], "Al5": [2.06, 7.01, 0.24], "Al6": [7.59, 7.31, 6.0], "Al8": [10.25, 6.36, 1.49], "Al11": [2.26, 9.82, 9.09], "Al13": [1.76, 7.27, 7.46], "Al14": [1.19, 4.38, 7.13], "Al15": [6.55, 4.03, 9.7], "Al16": [11.1, 0.63, 9.69], "Al17": [2.72, 2.42, 0.4], "Al18": [9.08, 4.95, 4.41], "Al19": [6.66, 0.16, 3.34], "O21": [10.2, 9.79, 3.71], "O22": [1.46, 5.93, 6.29], "O23": [7.57, 0.44, 1.74], "O25": [10.5, 1.91, 8.43], "O27": [4.65, 3.7, 2.56], "O28": [5.16, 10.38, 7.46], "O29": [8.52, 8.85, 5.44], "O30": [0.2, 8.13, 7.67], "O32": [8.69, 1.32, 4.09], "O33": [1.13, 8.22, 5.18], "O34": [4.16, 8.52, 2.06], "O35": [4.89, 11.03, 2.98], "O36": [7.85, 3.7, 8.48], "O37": [5.2, 7.61, 9.03], "O38": [1.91, 6.49, 2.01], "O39": [0.75, 9.93, 10.3], "O40": [10.7, 4.74, 1.03], "O42": [6.46, 0.35, 5.19], "O43": [9.22, 2.69, 10.52], "O44": [4.04, 6.42, 7.1], "O45": [0.23, 7.48, 0.28], "O46": [8.55, 6.58, 1.88], "O47": [2.85, 8.64, 0.06], "O48": [6.91, 9.25, 3.28], "O49": [6.81, 8.4, 7.3], "O50": [1.65, 10.45, 2.42], "O51": [1.09, 1.91, 10.56], "O53": [3.3, 11.01, 9.86], "O54": [3.95, 2.4, 9.63], "O55": [10.48, 4.72, 8.11], "O57": [3.47, 1.49, 1.66], "O60": [8.77, 4.01, 5.88], "O61": [2.47, 1.08, 6.29], "O62": [0.87, 2.97, 6.17], "O63": [4.84, 1.85, 7.38], "O65": [10.75, 5.03, 3.87], "O66": [2.39, 3.97, 1.22], "O67": [2.45, 4.53, 3.96], "O68": [6.99, 5.82, 9.87], "O69": [-0.19, 7.43, 2.89], "O70": [9.28, 9.94, 7.54], "O71": [7.14, -0.1, 8.95], "O72": [9.42, -0.01, 9.94], "O74": [3.98, 6.38, 0.38], "O75": [7.97, 1.41, 6.91], "O76": [1.96, 3.69, 8.6], "O77": [9.2, 9.19, 1.47], "O78": [2.28, 6.42, 8.99], "O79": [1.07, 10.91, 8.19], "O80": [8.03, 6.31, 7.41], "O81": [5.36, 9.99, 0.29], "O82": [6.96, 4.13, 1.22], "O85": [5.8, 5.99, 2.63], "O86": [2.8, 8.75, 7.73], "O88": [6.38, 7.89, 0.9], "O89": [8.47, 6.56, 4.62], "O90": [8.24, 8.31, 9.57], "Zr92": [10.67, 0.84, 3.79], "Zr94": [3.49, 10.47, 1.48], "Zr95": [7.4, 10.4, 6.88], "Zr96": [8.34, 1.67, 8.92], "Zr98": [0.33, 9.14, 1.79], "Zr99": [-0.34, 9.36, 5.93], "Zr100": [10.06, 9.0, 9.2], "Zr101": [0.91, 3.7, 2.63], "Zr102": [7.45, 9.87, 0.42], "Zr103": [0.11, 3.6, 9.72], "Zr104": [8.72, 8.25, 3.35], "Zr106": [7.47, 2.46, 5.2], "Zr108": [3.69, 5.39, 2.22], "Zr109": [5.12, 8.25, 3.76], "Zr110": [1.38, 6.53, 4.2], "Co111": [4.74, 8.17, 0.36]}}, {"charge": "+3", "unpaired_electrons": 0, "carriers": "on or beside the defect", "lowest_of_the_charges_tried_at_fermi_levels": "above 0.30 eV and below 1.35 eV", "formation_energy_in_r2scan_ev": -3.62, "correction_included_in_hse06_ev": 1.27, "bonds_of_the_added_Co": "O at 1.87, O at 1.88, O at 1.95, O at 1.96, O at 1.97, O at 1.97 Å", "other_minima": [{"uncorrected_energy_over_this_in_hse06_ev": 0.01, "unpaired_electrons": 4}, {"uncorrected_energy_over_this_in_hse06_ev": 0.18, "unpaired_electrons": 2}], "unpaired_electrons_tried_in_either_method": [0, 2, 4], "starts": {"HSE06": 3, "r²SCAN": 19}, "largest_force_ev_per_angstrom": 0.037, "relaxed_positions_of_atoms_that_moved_over_0.15_angstrom": {"Al1": [4.59, 1.93, 2.95], "Al2": [6.99, 6.2, 1.2], "Al4": [7.08, 7.18, 8.78], "Al5": [2.05, 7.01, 0.25], "Al6": [7.57, 7.3, 6.0], "Al8": [10.27, 6.34, 1.51], "Al13": [1.76, 7.27, 7.45], "Al14": [1.17, 4.39, 7.14], "Al15": [6.56, 4.03, 9.73], "Al16": [11.09, 0.63, 9.67], "Al17": [2.71, 2.4, 0.41], "Al18": [9.07, 4.94, 4.41], "Al19": [6.66, 0.15, 3.34], "O21": [10.19, 9.77, 3.72], "O22": [1.43, 5.93, 6.29], "O23": [7.55, 0.41, 1.74], "O25": [10.5, 1.91, 8.42], "O27": [4.65, 3.7, 2.56], "O28": [5.14, 10.37, 7.47], "O29": [8.55, 8.81, 5.45], "O30": [0.19, 8.13, 7.66], "O32": [8.69, 1.3, 4.07], "O33": [1.16, 8.22, 5.18], "O34": [4.09, 8.53, 2.11], "O35": [4.88, 11.01, 3.0], "O36": [7.84, 3.69, 8.5], "O37": [5.22, 7.59, 9.01], "O38": [1.88, 6.44, 2.02], "O39": [0.72, 9.94, 10.3], "O40": [10.7, 4.73, 1.03], "O42": [6.45, 0.37, 5.2], "O43": [9.22, 2.67, 10.52], "O44": [3.98, 6.43, 7.09], "O45": [0.22, 7.47, 0.29], "O46": [8.57, 6.55, 1.92], "O47": [2.78, 8.65, 0.08], "O48": [6.92, 9.27, 3.36], "O49": [6.81, 8.42, 7.28], "O50": [1.57, 10.51, 2.41], "O51": [1.09, 1.91, 10.55], "O53": [3.25, 11.03, 9.87], "O54": [3.95, 2.4, 9.63], "O55": [10.46, 4.72, 8.12], "O57": [3.48, 1.48, 1.66], "O58": [4.0, 2.05, 4.58], "O60": [8.77, 4.01, 5.88], "O62": [0.87, 2.98, 6.16], "O63": [4.84, 1.85, 7.39], "O65": [10.74, 5.03, 3.86], "O66": [2.39, 3.94, 1.23], "O67": [2.45, 4.51, 3.97], "O68": [7.0, 5.81, 9.91], "O69": [-0.17, 7.43, 2.9], "O70": [9.29, 9.97, 7.52], "O71": [7.12, -0.11, 8.94], "O72": [9.41, 0.0, 9.92], "O74": [3.94, 6.38, 0.39], "O75": [7.98, 1.42, 6.92], "O76": [1.95, 3.69, 8.6], "O77": [9.19, 9.18, 1.48], "O78": [2.26, 6.42, 8.99], "O79": [1.06, 10.91, 8.18], "O80": [7.98, 6.29, 7.42], "O81": [5.32, 10.05, 0.29], "O82": [6.96, 4.09, 1.23], "O84": [10.86, 0.35, 5.72], "O85": [5.8, 5.99, 2.61], "O86": [2.8, 8.75, 7.74], "O88": [6.45, 7.95, 0.94], "O89": [8.44, 6.55, 4.62], "O90": [8.25, 8.31, 9.52], "Zr92": [10.71, 0.81, 3.75], "Zr94": [3.47, 10.45, 1.48], "Zr95": [7.39, 10.4, 6.89], "Zr96": [8.33, 1.65, 8.93], "Zr98": [0.31, 9.14, 1.78], "Zr99": [-0.34, 9.37, 5.91], "Zr100": [10.04, 9.02, 9.18], "Zr101": [0.9, 3.7, 2.63], "Zr102": [7.39, 9.79, 0.43], "Zr103": [0.1, 3.59, 9.72], "Zr104": [8.71, 8.24, 3.36], "Zr106": [7.48, 2.45, 5.18], "Zr108": [3.69, 5.39, 2.21], "Zr109": [5.12, 8.27, 3.75], "Zr110": [1.39, 6.53, 4.2], "Co111": [4.68, 8.19, 0.36]}}, {"charge": "+2", "unpaired_electrons": 3, "carriers": "on or beside the defect", "lowest_of_the_charges_tried_at_fermi_levels": "above 1.35 eV and below 3.08 eV", "formation_energy_in_r2scan_ev": -2.51, "correction_included_in_hse06_ev": 0.88, "bonds_of_the_added_Co": "O at 2.00, O at 2.02, O at 2.04, O at 2.06, O at 2.17 Å", "atoms_with_most_spin": [{"atom": "Co111", "spin": 2.71}], "other_minima": [{"uncorrected_energy_over_this_in_hse06_ev": 0.15, "unpaired_electrons": 3}, {"uncorrected_energy_over_this_in_hse06_ev": 0.54, "unpaired_electrons": 1}], "unpaired_electrons_tried_in_either_method": [1, 3], "starts": {"HSE06": 3, "r²SCAN": 15}, "largest_force_ev_per_angstrom": 0.028, "relaxed_positions_of_atoms_that_moved_over_0.15_angstrom": {"O47": [2.61, 8.57, 0.24], "O81": [5.52, 10.01, 0.16], "Zr94": [3.78, 10.22, 1.59], "Zr108": [3.9, 5.81, 2.25], "Co111": [4.74, 8.13, 0.16]}}, {"charge": "+1", "unpaired_electrons": 2, "carriers": "on or beside the defect", "lowest_of_the_charges_tried_at_fermi_levels": "above 3.08 eV and below 4.30 eV", "formation_energy_in_r2scan_ev": -0.42, "correction_included_in_hse06_ev": 0.32, "bonds_of_the_added_Co": "O at 2.09, O at 2.12, O at 2.14, O at 2.16, O at 2.25 Å", "atoms_with_most_spin": [{"atom": "Co111", "spin": 1.96}], "unpaired_electrons_tried_in_either_method": [0, 2, 4], "starts": {"HSE06": 1, "r²SCAN": 12}, "largest_force_ev_per_angstrom": 0.023, "relaxed_positions_of_atoms_that_moved_over_0.15_angstrom": {"Zr94": [3.86, 10.17, 1.57], "Co111": [4.74, 8.19, 0.18]}}, {"charge": "0", "unpaired_electrons": 3, "carriers": "some trapped elsewhere in the film", "lowest_of_the_charges_tried_at_fermi_levels": "above 4.30 eV", "formation_energy_in_r2scan_ev": 3.04, "bonds_of_the_added_Co": "O at 2.09, O at 2.11, O at 2.13, O at 2.19, O at 2.25 Å", "atoms_with_most_spin": [{"atom": "Co111", "spin": 1.96}, {"atom": "Zr100", "spin": 0.5, "from_the_added_atom_angstrom": 5.2, "bonds": "O at 2.02, O at 2.06, O at 2.13, O at 2.17, O at 2.23, O at 2.30 Å"}, {"atom": "Zr102", "spin": 0.17, "from_the_added_atom_angstrom": 3.5, "bonds": "O at 2.04, O at 2.06, O at 2.11, O at 2.13, O at 2.18, O at 2.39, O at 2.55 Å"}], "other_minima": [{"uncorrected_energy_over_this_in_hse06_ev": 0.0, "unpaired_electrons": 1}, {"uncorrected_energy_over_this_in_hse06_ev": 0.16, "unpaired_electrons": 3}, {"uncorrected_energy_over_this_in_hse06_ev": 0.16, "unpaired_electrons": 1}], "unpaired_electrons_tried_in_either_method": [1, 3], "starts": {"HSE06": 4, "r²SCAN": 13}, "largest_force_ev_per_angstrom": 0.019, "relaxed_positions_of_atoms_that_moved_over_0.15_angstrom": {"Zr94": [3.86, 10.15, 1.55], "Co111": [4.76, 8.18, 0.17]}}]}